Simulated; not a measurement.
{"title": "Electromigration: the electrons' wind on Al as it jumps into a vacancy of Al3V", "method": "Plane-wave PAW DFT, at 570 eV with a Fermi–Dirac smearing of 0.1 eV and no spin–orbit coupling, in a cell of 128 sites at the cold lattice. r²SCAN relaxed this named jump's ends, from shaken starts, and its path, by a nudged elastic band of five images that also tried three routes to the side, and searched its start and top for lower electronic states. Other routes through the crystal weren't searched here. On a spline through that band, and with no further relaxation, 9 images (half of them by symmetry) gave self-consistent Hamiltonians on 4×4×4 k-points, which the program projected on s, p and d orbitals on 2×2×2. The highest energy is that of a parabola through the top three. The wind is from our own script, and not from that program. It sets each Hamiltonian into the infinite crystal, solves for the scattered waves at the Fermi level (broadened by 0.06 eV) to all orders, fills them as a current would with one relaxation time for all, and sums their work on the atom and its yielding neighbours. Between images it interpolates the Hamiltonians by a cubic, and takes more points of that wherever the force peaks. PBEsol, RPBE and LAK take the same path, scaled to each one's own volume of the crystal, and start from the same spin state. This is a jump in the bulk, whereas atoms in a thin line mostly move along its boundaries and faces. LAK's energies aren't given.", "our tests": "From cells of 64 sites to ones of 108 or 125, r²SCAN's K changed by 1 to 11% for the own atoms of Al, Cu and Mo, by 9 µΩ·cm (over half of a value near zero) for Rh's, and by 40% for Ni in NiAl. From about 100 sites to twice as many, it changed by 7% for that jump and by 4% for one of Al in CuAl2. Twice as many images changed it by 2% or less for Mn in Cu and Nb in Al3Nb, by 3 and 12 µΩ·cm (17% and nearly all, of values near zero) for Ir in IrAl and Rh in RhSi, and by 6 to 48% for Co in Cu, Rh, Ir, W and Co2Si, whose electronic state seems to switch on the way. A band of 11 images changed it by at most 5% in five crooked jumps, and twice the broadening raised Mo's by 11%. On unrelaxed jumps in PBEsol, a rough second route through the program's own linear response gave the force at the top within about 15% in Cu and Al and 35% in Mo. The single relaxation time is untested, and matters most where electrons and holes nearly cancel.", "lab check": "This method missed its lab check. Against 14 firmly measured effective charges times resistivities, nearly all in noble or simple metals, the main method had the wrong sign in 1 (sodium, whose cold cell distorted), and erred by a factor of 1.7 on average, with a wrong sign counted as tenfold. Against 14 less certain ones it had the wrong sign in 4, and the factor was 3.3. In transition metals its sign was wrong in 3 of 4. Most measurements include the direct force, and laboratories differ severalfold. We found none for Ru, Mo, Rh, Ir, W or a compound.", "host": {"formula": "Al3V", "structure": "D022", "space group": "I4/mmm (139)", "a, b and c in r²SCAN, Å": [3.745, 3.745, 8.241]}, "jump": {"sites": "from the Al site 4d to another", "length, Å": 2.65, "in units of a, b and c": [-0.5, 0.5, 0.0], "its path, in r²SCAN": "With its copies this jump leads only within layers."}, "result": {"about": "K is the current's work over the whole jump, divided by the jump's length, the charge e and the current density. It's negative where the atom is pushed along the electrons' flow, towards the anode, and K over the metal's resistivity is the wind's part of this jump's effective charge Z*. The field's direct force isn't in it. An element's measured Z* combines all the jumps that carry it through the crystal, and a solute's also has the flow of vacancies around it.", "the wind's coefficient K, in µΩ·cm, for a current along the jump": {"r²SCAN": -165, "PBEsol": -119, "RPBE": -122, "LAK": -178}, "K with the Fermi level 0.05 eV lower and higher, in r²SCAN": [-158, -58], "direction": "As calculated, with the current along the jump, the wind pushes it along the electrons' flow in each method, and their range is 40% of their mean. K's real sign may be the opposite, since this method often had the wrong sign against the few, uncertain measurements in transition metals. This record's doubts may reach the sign too.", "the size of its mean force at 10 MA/cm², in r²SCAN, eV/µm": 0.17, "the highest energy over the start, with no current, eV": {"r²SCAN": 0.53, "PBEsol": 0.44, "RPBE": 0.43}, "rates": {"about": "The common logarithm of (kT/h) exp(−E/kT), per second, for this jump once the vacancy is there, with the highest energy as E. The prefactor is assumed, so it may be a power of ten or two off. In our tests, larger cells changed such barriers by up to 7%, or by up to about 2.5 powers of ten at 105 °C.", "105 °C": {"r²SCAN": 5.8, "PBEsol": 7.0, "RPBE": 7.2}, "400 °C": {"r²SCAN": 9.2, "PBEsol": 9.9, "RPBE": 9.9}}}, "along the path, in r²SCAN": {"the atom's progress along the jump at each image, Å": [0.2, 0.46, 0.74, 1.03, 1.32, 1.61, 1.91, 2.19, 2.44], "energy at each image, eV": [0.0, 0.08, 0.28, 0.46, 0.53, 0.46, 0.28, 0.08, 0.0], "K in each stretch between images, µΩ·cm": [-160, -189, -212, -217, -218, -212, -189, -159], "its nearest atoms in r²SCAN, Å": {"at the start": ["2 Al at 2.64", "2 Al at 2.68", "2 V at 2.75", "1 Al at 2.77", "2 Al at 2.87", "2 V at 2.88"], "at the top": ["2 V at 2.54", "2 Al at 2.56", "4 Al at 2.83"]}, "the whole defect's resistivity, µΩ·cm per at.%": {"by our script, with Ziman's formula, along the jump": {"at the start": 186.0, "at the middle image": 161.0}, "at the start, as a mean over directions": {"by that formula": 180.0, "by the program's own solver, in r²SCAN": 258.0}}}, "doubts": ["Some of these results are doubtful; see the notes after them."], "series": ["The electrons' wind on the host atoms in conductors for wiring"], "structures, in r²SCAN": {"crystal": {"primitive vectors, Å": [[-3.7451, 0.0, 0.0], [0.0, 3.7451, 0.0], [1.8725, -1.8725, -4.1206]], "atoms, Å": ["Al -1.8725 1.8725 0", "Al 0 1.8725 -2.0603", "Al -1.8725 0 -2.0603", "V 0 0 0"], "supercell, in primitive vectors": [[1, 1, -2], [1, -3, -2], [-3, -3, -2]]}, "the jump's two sites, Å": [[0.0, 1.8725, -2.0603], [-1.8725, 3.7451, -2.0603]], "the atom and its nearest at the start, from its first site": ["Al -0.144 0.144 0", "Al 1.844 1.874 -0.005", "Al -1.874 -1.844 0.005", "Al -0.078 1.874 -2.049", "Al -1.874 0.078 2.049", "V 0.049 1.874 2.129", "V -1.875 -0.049 -2.129", "Al 1.818 -1.818 0", "Al -0.005 -1.862 -2.051", "Al 1.863 0.005 2.051", "V 1.86 0.014 -2.069", "V -0.013 -1.86 2.069", "Al -0.144 3.605 0", "Al -3.605 0.144 0", "Al -0.008 -3.736 0.002", "Al 3.736 0.008 -0.002", "Al -0.007 -0.002 -4.129", "Al 0.002 0.006 4.13", "Al -1.874 3.67 2.049", "Al -3.671 1.874 -2.05"], "the atom and its nearest at the top, from its first site": ["Al -0.936 0.936 0", "V -1.892 -0.02 -2.155", "V 0.02 1.892 2.155", "Al -0.003 1.869 -2.2", "Al -1.869 0.003 2.2", "Al -3.639 0.097 0.02", "Al 1.766 1.775 -0.02", "Al -1.775 -1.766 0.02", "Al -0.097 3.639 -0.02", "Al -3.688 1.87 -2.047", "Al 1.815 0.003 2.047", "Al -1.87 3.688 2.047", "Al -0.003 -1.815 -2.047", "V -3.771 1.86 2.12", "V 1.899 0.012 -2.12", "V -1.86 3.772 -2.12", "V -0.012 -1.899 2.12", "Al -3.622 3.622 0", "Al 1.75 -1.75 0"]}, "notes_on_the_results": {"doubts": ["Our script's resistivity of the defect at rest is 30% below that of the program's own solver, so either may be off in this cell.", "This crystal has few carriers, and our tests were in good metals, so K may be far off."]}, "run_times": ["r²SCAN relaxation of the perfect crystal (4 atoms): 13 s on 8 vCPUs (AMD EPYC).", "r²SCAN relaxations and nudged elastic band in the DFT code (127 atoms): 5,932 s on 16 vCPUs (Intel Xeon Platinum 8488C).", "r²SCAN single points along a jump, with their models in local orbitals, in the DFT code (127 atoms): 1,478 s on 32 vCPUs (Intel Xeon).", "PBEsol stresses of the perfect crystal, for its volume, in the DFT code (4 atoms): 15 s on 8 vCPUs (AMD EPYC).", "PBEsol single points along a jump, with their models in local orbitals, in the DFT code (127 atoms): 956 s on 32 vCPUs (AMD EPYC).", "RPBE stresses of the perfect crystal, for its volume, in the DFT code (4 atoms): 16 s on 8 vCPUs (AMD EPYC).", "RPBE single points along a jump, with their models in local orbitals, in the DFT code (127 atoms): 2,493 s on 32 vCPUs (Intel Xeon).", "LAK stresses of the perfect crystal, for its volume, in the DFT code (4 atoms): 20 s on 8 vCPUs (AMD EPYC).", "LAK single points along a jump, with their models in local orbitals, in the DFT code (127 atoms): 1,097 s on 32 vCPUs (AMD EPYC).", "r²SCAN residual resistivity in the DFT code (127 atoms): 1,243 s on 16 vCPUs (Intel Xeon)."]}